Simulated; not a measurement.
{"formula": "KFe4HC13O13", "space_group": "Cc", "property": "refractive index and optical absorption", "method": {"name": "r²SCAN+rVV10 by independent particles, moved to HSE06's gap, without excitons, local fields, phonons or spin–orbit coupling", "program": "dft", "known_error": "In our tests on 54 crystals with direct gaps over 1.2 eV, it missed the refractive index measured below the gap by 3% on average, while Abbe numbers were about a quarter too high, and absorption near the edge was often only half the measured."}, "notes": ["The onsets share the error of HSE06's gap. In our tests on eight compounds of Cr, Fe, Co or Ni without moments, HSE06's gap was always wider than the measured one, by 0.5 to 2.3 eV, about as much as it lay above plain r²SCAN's.", "Coordinates of k are in the reciprocal axes of the conventional cell.", "The remaining notes are on the crystal's structure and ground state.", "The gap in r²SCAN+rVV10 is typically 20 to 30% too narrow, by our tests."], "caution": "Some of these results are doubtful; see the notes after them.", "values": {"refractive_index_at_long_wavelengths": 2.02, "electronic_permittivity": 4.06, "refractive_index_at_589_nm": 2.15, "refractive_index_at_589_nm_by_polarisation": {"along c": 2.05, "along b": 2.11, "along a": 2.27}, "birefringence_at_long_wavelengths": 0.126, "birefringence_at_589_nm": 0.221, "abbe_number": null, "onset_of_direct_absorption_at_1_per_μm_eV": 2.7, "onset_above_band_gap_eV": 0.0, "onset_of_direct_absorption_at_10_per_μm_eV": 2.71, "direct_absorption_at_589_nm_per_μm": 0, "efficiency_of_an_ideal_solar_cell_0.5_μm_thick_by_direct_absorption_percent": 5.8}, "structure": {"cell": {"a": 9.152, "b": 13.487, "c": 14.318, "beta": 91.8}, "sites": [["K", "4a", -0.0028, 0.0515, -0.0031], ["Fe", "4a", 0.0164, 0.3746, 0.1344], ["Fe", "4a", 0.1891, 0.2483, 0.2249], ["Fe", "4a", 0.2733, 0.2169, 0.6767], ["Fe", "4a", 0.4643, 0.1743, 0.8056], ["H", "4a", 0.492, 0.0754, 0.7372], ["C", "4a", 0.0415, 0.4136, 0.3832], ["C", "4a", 0.0566, 0.3139, 0.0302], ["C", "4a", 0.1315, 0.1271, 0.6644], ["C", "4a", 0.1621, 0.4576, 0.1255], ["C", "4a", 0.1754, 0.311, 0.7317], ["C", "4a", 0.2596, 0.1625, 0.3086], ["C", "4a", 0.2577, 0.2679, 0.566], ["C", "4a", 0.2792, 0.3471, 0.28], ["C", "4a", 0.2853, 0.1339, 0.8265], ["C", "4a", 0.3175, 0.2283, 0.1371], ["C", "4a", 0.3786, 0.046, 0.59], ["C", "4a", 0.4638, 0.2634, 0.6906], ["C", "4a", 0.4735, 0.2784, 0.8785], ["O", "4a", 0.0317, 0.1576, 0.1746], ["O", "4a", 0.0356, 0.0735, 0.6502], ["O", "4a", 0.0828, 0.2723, 0.9625], ["O", "4a", 0.0866, 0.4746, 0.4319], ["O", "4a", 0.11, 0.3726, 0.7665], ["O", "4a", 0.1852, 0.0996, 0.8628], ["O", "4a", 0.258, 0.3022, 0.4922], ["O", "4a", 0.2562, 0.4878, 0.6132], ["O", "4a", 0.3078, 0.1086, 0.3633], ["O", "4a", 0.2988, 0.0104, 0.0553], ["O", "4a", 0.3461, 0.4087, 0.3174], ["O", "4a", 0.4059, 0.2158, 0.0831], ["O", "4a", 0.4771, 0.3482, 0.9251]], "relaxed_in": "r²SCAN+rVV10", "starting_structure": "a measured one from the Crystallography Open Database"}, "ground_state": {"method": "r²SCAN+rVV10", "program": "dft", "energy_above_hull_meV_per_atom": 396, "magnetic_order": "none"}, "notes_on_the_results": {"notes": ["Every transition is moved up by 0.94 eV, which makes the least direct gap 2.70 eV, as in HSE06. That is also its band gap.", "The transition across r²SCAN+rVV10's least direct gap, at the zone-boundary point k = (0, 1, 0), is weak: its Kane energy 2|p|²/m is 0.06 eV, as a mean over polarisations. That is summed over the 2 transitions within about 0.03 eV of the lowest. The first transition at that point whose mean Kane energy is 1 eV or more lies 3.02 eV higher. But absorption is strong just above that gap, so the transition across the least direct gap doesn't describe the edge.", "Some polarisation reaches 1 per μm at 2.70 eV, but from 2.94 to 3.19 eV none does, and only at 3.53 eV do they all. The first polarisation lies along b and the last at 39° from c, 90° apart. In between, the strongest absorption falls back to 0.00 per μm, at 3.06 eV.", "Up to 10 eV, the mean ε₂, smoothed by 0.1 eV, has 5 peaks, of which the lowest in energy and the most prominent are 2.1 at 3.3 eV, 2.4 at 3.7 eV, 2.9 at 4.8 eV and 6.9 at 6.5 eV.", "The mean index rises by 0.1836 from 656 to 486 nm, for an Abbe number of 6.2, which doesn't count, since the crystal absorbs at or near those wavelengths.", "Sunlight (AM1.5G) offers 4.0 mA/cm² above the band gap of 2.70 eV, of which a film 500 nm thick on a mirror, with no reflection at its front, absorbs 2.6. With only the radiative loss of a perfect absorber with that gap, a film's efficiency would be 5.8%.", "A weaker band lies below the main absorption, and the onset at 1 per μm may be either's.", "If this gap lies between the filled and the empty d levels of Fe, HSE06 may overstate it, since in pyrite it sets such levels over 1 eV farther apart than GW does (Zhang and Jiang, 2021, Front. Chem. 9, 747972). The onsets would then be too high, and the index too low.", "The remaining notes are on the crystal's structure and ground state.", "Its volume ends 8% smaller than in the measured structure from which it began."]}, "run_times": {"this_property": ["HSE06 single point with band energies (64 atoms, 12 k-points, bands at 3 k-points): 91 s on 32 vCPUs (AMD EPYC).", "r²SCAN+rVV10 single point with independent-particle optics (64 atoms, 18 k-points, 433 bands, k·p interpolation between the k-points): 73 s on 16 vCPUs (AMD EPYC).", "r²SCAN+rVV10 single point with independent-particle optics (64 atoms, 18 k-points, 1 k-point for the optics, 130 empty bands): 1.9 min on 16 vCPUs (AMD EPYC).", "Together these used 99 vCPU-minutes."]}}